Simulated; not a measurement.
{"formula": "C12H17BO4S", "space_group": "P-1", "property": "orbital make-up of the electronic states", "method": {"name": "r²SCAN+rVV10, with Löwdin's projections of the states", "program": "our DFT code", "known_error": "In our tests on 61 crystals, our DFT code and VASP agreed within 0.05 eV on a centre and 1 point on a share nine times in ten, but another choice of orbitals often changes a share by 10 to 60% of itself, and typically moves a centre by 0.1 eV, or by 0.3 for an early metal's d and 0.7 for a metal's p."}, "notes": ["Our DFT code projects the states on free atoms' orbitals, made orthogonal by Löwdin's method, and our own script averages over energy, so counts and shares are approximate.", "A shell's centre is the mean energy of the middle 80% of its filled states, over all its element's atoms, and its marks are the means around their 10% and 90% points. Its count includes its share of the bonds, so a formally empty shell has one too.", "What a shell has below the lowest energy that is counted, as in the 2s bands of N, O and F, is left out, so its count can be short.", "Energies are from the valence-band top, and states are counted down to −12 eV. A shell may have gaps between its marks, so its centre is a mean and needn't be a level. Weight in a distant band can pull a mark far out, and the centre too.", "The shares of the highest filled and the lowest empty state are means over any states that are degenerate with them. Those within 0.3 eV can differ, since a flatter band nearby can outweigh that state.", "The rest of the states lies in shells that aren't named, such as most elements' outer s, or in no orbital, as between the atoms.", "The remaining notes are on the crystal's structure and ground state.", "In a crystal of molecules, the gap in r²SCAN+rVV10 was typically 35 to 45% narrower than by G₀W₀ in our tests."], "structure": {"cell": {"a": 7.692, "b": 9.117, "c": 9.901, "alpha": 85.2, "beta": 67.54, "gamma": 80.24}, "sites": [["C", "2i", 0.0088, 0.4251, 0.3157], ["C", "2i", 0.0227, 0.2042, 0.2076], ["C", "2i", 0.0529, 0.6418, 0.773], ["C", "2i", 0.1445, 0.1548, 0.2797], ["C", "2i", 0.1693, 0.6529, 0.9554], ["C", "2i", 0.1785, 0.815, 0.9138], ["C", "2i", 0.2887, 0.1731, 0.7122], ["C", "2i", 0.38, 0.6184, 0.2669], ["C", "2i", 0.4034, 0.7893, 0.4885], ["C", "2i", 0.4254, 0.2242, 0.9344], ["C", "2i", 0.433, 0.7724, 0.2223], ["C", "2i", 0.4977, 0.842, 0.3313], ["H", "2i", 0.0269, 0.4601, 0.6518], ["H", "2i", 0.04, 0.6391, 0.0506], ["H", "2i", 0.1725, 0.8764, 1.0057], ["H", "2i", 0.22, 0.1211, 0.8184], ["H", "2i", 0.2289, 0.2909, 0.7169], ["H", "2i", 0.2492, 0.8026, 0.5206], ["H", "2i", 0.2616, 0.6195, 0.3721], ["H", "2i", 0.2561, 0.1215, 0.6309], ["H", "2i", 0.2933, 0.6022, 0.9794], ["H", "2i", 0.3086, 0.8286, 0.8192], ["H", "2i", 0.297, 0.3039, 0.9487], ["H", "2i", 0.3376, 0.5765, 0.1859], ["H", "2i", 0.3842, 0.1138, 0.9664], ["H", "2i", 0.4366, 0.8559, 0.5595], ["H", "2i", 0.4557, 0.6725, 0.5039], ["H", "2i", 0.5015, 0.5415, 0.2743], ["H", "2i", 0.4886, 0.2532, 1.0084], ["B", "2i", 0.2741, 0.007, 0.2774], ["O", "2i", 0.0161, 0.8819, 0.8792], ["O", "2i", 0.1733, 0.5701, 0.8363], ["O", "2i", 0.2621, 0.875, 0.2275], ["O", "2i", 0.4215, 0.9992, 0.325], ["S", "2i", 0.1609, 0.3011, 0.3725]], "relaxed_in": "r²SCAN+rVV10", "starting_structure": "a measured one from the Crystallography Open Database"}, "values": {"filled_shells": {"C 2p": {"electrons_per_atom": 2.8, "centre_eV": -5.04, "lower_mark_eV": -8.8, "upper_mark_eV": -1.7}, "H 1s": {"electrons_per_atom": 0.7, "centre_eV": -5.09, "lower_mark_eV": -9.1, "upper_mark_eV": -3.0}, "B 2p": {"electrons_per_atom": 1.3, "centre_eV": -5.16, "lower_mark_eV": -9.1, "upper_mark_eV": -2.8}, "O 2p": {"electrons_per_atom": 4.5, "centre_eV": -4.62, "lower_mark_eV": -8.9, "upper_mark_eV": -1.4}, "S 3p": {"electrons_per_atom": 3.8, "centre_eV": -3.42, "lower_mark_eV": -7.1, "upper_mark_eV": -0.1}}, "shares_within_0.3_eV_of_the_valence_band_top_percent": {"C 2p": 45, "O 2p": 27, "S 3p": 24, "H 1s": 2, "the rest": 2}, "shares_within_0.3_eV_of_the_conduction_band_bottom_percent": {"C 2p": 58, "S 3p": 15, "B 2p": 11, "O 2p": 8, "H 1s": 1, "the rest": 6}, "shares_of_the_highest_filled_state_percent": {"C 2p": 37, "S 3p": 30, "O 2p": 30, "H 1s": 1, "the rest": 2}, "shares_of_the_lowest_empty_state_percent": {"C 2p": 57, "S 3p": 15, "B 2p": 12, "O 2p": 8, "H 1s": 1, "the rest": 6}}, "ground_state": {"method": "r²SCAN+rVV10", "program": "our DFT code", "energy_above_hull_meV_per_atom": 194, "magnetic_order": "none"}, "run_times": {"this_property": ["Our DFT code, r²SCAN+rVV10 single point with density of states (70 atoms, 36 k-points, 336-point k-mesh for the density of states): 9.4 min on 16 vCPUs (Intel Xeon)."]}}